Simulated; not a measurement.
{"material": "amorphous Si₅₇H₃₅C₈ at 2.213 g/cm³", "nominal_atomic_percent": {"C": 8.0, "H": 35.0, "Si": 57.0}, "how_its_cells_were_made": "Learned potentials (NEPs) cooled 6 melts of about 132 atoms (starting temperature 2100 to 3300 K) at 4.6 to 7.3 K/ps, at the stated density. Of several coolings of each, the amorphous one of lowest energy was annealed by the learned potential PET-MAD. The amorphous ones were 6 from NEP89. VASP, in r²SCAN+rVV10 without spin, then relaxed each glass's atoms at 0 K. Springs hindered gas molecules from forming while it was hot. The density is an input. So fast a quench leaves far more dangling bonds than a real film has, and the composition may really crystallise or unmix.", "caution": "Some of these results are doubtful; see the notes after them.", "remarks": ["Some of these results are doubtful; see the notes after them."], "cell": "Number 1 of 6. One cell's values scatter about the glass's.", "atoms_in_the_cell": {"C": 11, "H": 46, "Si": 75}, "structure": {"method": "A learned potential's quench, last relaxed in r²SCAN+rVV10 by our DFT code.", "cubic_cell_side_angstrom": 11.969, "positions_angstrom": {"C": [[8.51, 8.21, 8.88], [6.02, 10.96, 8.62], [9.76, 11.14, 8.71], [4.1, 9.73, 9.62], [3.02, 9.85, 8.56], [5.5, 9.62, 9.07], [1.21, 11.11, 6.28], [3.92, 9.71, 5.56], [11.76, 7.63, 7.42], [7.07, 9.7, 5.87], [3.82, 0.7, 6.28]], "H": [[3.8, 0.65, 7.37], [4.68, 10.79, 3.22], [5.54, 11.32, 7.71], [9.32, 10.59, 7.89], [2.69, 11.55, 4.05], [10.74, 9.09, 5.19], [10.55, 11.79, 8.32], [4.06, 10.58, 10.31], [1.08, 11.84, 7.08], [4.87, 0.72, 5.96], [8.55, 7.13, 8.78], [3.86, 8.85, 10.22], [7.1, 10.93, 8.43], [9.79, 3.03, 5.62], [1.03, 10.12, 6.7], [8.25, 7.35, 6.54], [6.7, 10.27, 5.01], [5.53, 8.87, 8.27], [0.22, 10.26, 8.67], [9.92, 10.85, 5.97], [5.83, 7.14, 6.73], [8.39, 8.48, 9.93], [0.18, 7.98, 8.38], [10.92, 7.93, 9.94], [6.22, 5.29, 8.15], [4.34, 8.59, 2.53], [7.82, 10.31, 6.38], [9.0, 11.74, 9.21], [5.84, 11.7, 9.4], [9.43, 8.63, 8.5], [3.31, 10.61, 7.84], [2.89, 8.9, 8.03], [6.25, 9.52, 6.55], [11.55, 9.59, 1.89], [4.73, 9.87, 4.84], [4.39, 9.58, 6.53], [10.67, 7.53, 7.5], [3.36, 1.65, 6.0], [10.19, 10.44, 9.43], [0.16, 7.62, 4.54], [0.41, 11.29, 5.56], [7.67, 8.59, 8.31], [6.58, 7.01, 9.43], [0.01, 8.37, 6.66], [6.16, 9.24, 9.85], [1.79, 2.94, 6.44]], "Si": [[6.09, 5.67, 6.71], [4.48, 7.34, 3.36], [7.25, 2.12, 8.82], [0.17, 4.38, 8.67], [7.72, 2.79, 3.02], [10.67, 2.01, 6.3], [6.53, 2.13, 1.09], [5.08, 4.47, 10.85], [2.74, 3.75, 11.33], [10.86, 1.85, 10.54], [7.77, 1.03, 6.74], [9.8, 0.16, 5.25], [5.17, 2.64, 9.5], [2.51, 7.56, 0.02], [6.72, 6.98, 3.69], [7.54, 1.34, 11.09], [1.9, 0.68, 9.95], [6.43, 4.43, 0.73], [3.69, 3.78, 8.18], [0.06, 5.04, 4.97], [0.57, 10.27, 2.78], [4.13, 4.55, 6.06], [11.1, 8.39, 11.34], [7.13, 2.8, 5.37], [8.1, 6.02, 0.48], [2.96, 4.11, 1.75], [3.42, 2.14, 2.87], [3.39, 6.07, 8.77], [3.13, 8.09, 5.07], [7.89, 8.14, 5.34], [3.81, 1.46, 10.97], [5.3, 6.55, 9.97], [11.29, 6.63, 0.84], [9.86, 5.84, 4.43], [11.62, 5.17, 10.89], [9.16, 2.99, 11.57], [1.22, 8.37, 3.83], [9.71, 3.07, 1.87], [2.15, 10.78, 1.17], [0.07, 3.41, 2.1], [9.23, 9.36, 2.31], [1.26, 9.41, 11.45], [4.52, 1.01, 1.19], [7.62, 11.02, 11.9], [11.46, 0.16, 3.53], [0.46, 3.08, 11.8], [10.48, 2.81, 8.44], [9.89, 8.28, 4.29], [5.98, 9.44, 0.61], [7.61, 0.51, 4.35], [4.45, 10.76, 1.75], [9.74, 10.05, 0.1], [4.78, 7.53, 0.0], [1.3, 7.1, 1.92], [1.83, 2.9, 9.19], [1.9, 5.88, 10.56], [4.56, 5.77, 1.62], [10.01, 0.73, 1.85], [9.19, 5.12, 10.52], [1.31, 5.13, 3.01], [0.68, 2.87, 5.46], [2.79, 6.37, 6.57], [8.08, 11.42, 2.25], [2.89, 11.26, 5.5], [7.49, 7.98, 1.68], [1.13, 1.82, 3.44], [6.34, 4.72, 3.17], [8.19, 4.82, 6.08], [9.71, 5.48, 2.09], [4.95, 3.26, 4.35], [11.03, 0.01, 11.89], [8.55, 4.08, 8.43], [0.56, 5.98, 7.0], [1.48, 10.45, 9.4], [1.27, 0.76, 0.22]]}}, "density": {"method": "It's an input.", "g_per_cm3": 2.21}, "pressure": {"method": "The static pressure at that density, in r²SCAN+rVV10 by our DFT code.", "known_error": "It was within 1.5 GPa of VASP's in 19 films. It depends on the quench, and isn't a prediction of a deposited film's stress.", "gpa": 5.8}, "thermal_conductivity": {"method": "Calculated by the harmonic theory of Allen and Feldman, in r²SCAN+rVV10 without spin, by our plane-wave PAW DFT code. That relaxed the cell's atoms again at its volume, to 0.003 eV/Å, and found its force constants by perturbation theory, at 500 eV and the k-point (¼, ¼, ¼). They were interpolated to 4×4×4 wavevectors. The long-ranged forces of the Born charges are left out in this cell, where the filled and empty levels at that k-point, which may be a defect's, lie within 0.5 eV, and the levels there are smeared by 0.05 eV. A mode's diffusivity sums its couplings to the others by the heat flux, and we gave that sum's delta function a Gaussian's standard deviation of 1.1 meV, which is four spacings of the lower half of the modes. The modes have Bose–Einstein statistics, and the structure is frozen at every temperature. Anharmonicity, the long free paths of sound waves, any electrons' heat and a film's interfaces are left out.", "known_error": "It failed its check, and can read far too low. For 17 films of silicon nitride, silicon and carbon at room temperature, it gave a median 0.7 of the measured value, and 0.4 to 1.0 for eight in ten. It told them apart no better than one constant does. Hydrogenated silicon came out at a third of the measured value, and a bulk diamond-like carbon at under a tenth. Three carbon films read 0.8 to 1.5 at room temperature, and 0.4 to 0.9 at 100 K.", "at_300_k_w_per_m_k": 0.574, "along_x_y_and_z_at_300_k_w_per_m_k": [0.58, 0.576, 0.568], "by_temperature_w_per_m_k": {"100 K": 0.366, "150 K": 0.464, "200 K": 0.52, "250 K": 0.553, "300 K": 0.574, "400 K": 0.598, "500 K": 0.61, "600 K": 0.617}}, "notes_on_the_results": {"caution": ["Some or all of this glass's cells have partly unmixed, into domains about as wide as a cell. So the values can depend on the cell's size, and needn't be a uniform glass's."], "remarks": ["The cells together hold free molecules, which a real film might lose: 3 C3H8, 12 CH4."]}, "run_times": ["r²SCAN+rVV10 relaxation, perturbation theory and Allen–Feldman sums in our DFT code (132 atoms): 1,456 s on 16 vCPUs (AMD EPYC)."]}